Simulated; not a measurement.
{"property": "capture of carriers at a defect's level", "host": "orthorhombic Si₂N₂O", "formula": "Si2N2O", "space_group": "Cmc2_1", "defect": "Cu on a site of Si", "symbol": "Cu_Si", "level": "(-1/-2)", "series": ["Capture at the levels of Cu_Si in orthorhombic Si₂N₂O", "Capture at the (-1/-2) level of Cu_Si in orthorhombic Si₂N₂O, alone and with a neighbouring defect", "Capture at the (-1/-2) level of defects on a site of Si in orthorhombic Si₂N₂O", "Capture at the (-1/-2) level of Cu on a cation's site, in several hosts"], "method": "Every value is calculated by DFT, and not measured, in our plane-wave PAW DFT code. Each is under its method's name: the screened hybrid HSE06; DD-r²SCAN, which is r²SCAN with a share of 1/ε∞ = 0.311 of unscreened exact exchange; the middle-range hybrid HISS; or plain r²SCAN, whose gap is too narrow. The cell has 160 sites, on r²SCAN's lattice, with one mean-value k-point and smooth cutoffs centred on 510 eV (HSE06 and HISS) and 540 eV (DD-r²SCAN and r²SCAN). Each charge's start came from a search of many sites, shapes and spins in r²SCAN and HSE06. HSE06 relaxed those starts. To find two states that a downhill path joins, one charge's structure is then given the other charge and relaxed. Each method relaxed both states at those spins, and followed each along the line through the minima, with closed shells kept unpolarised. Lower electronic states were searched for at both minima's structures, and not at the other points. The points take a looser SCF tolerance than the default, which moved a test's energy by under 0.2 meV. Where the carrier leaves its orbital on the defect, the difference of the two curves is extended as a straight line. Levels have Kumagai and Oba's correction (Phys. Rev. B 89, 195205), and count from that method's own band edges. The ions beyond the cell are added, as a second vibration that a point charge displaces, to the relaxation energies, Huang–Rhys factors, light, barriers and cross-sections. Cross-sections follow Alkauskas, Yan and Van de Walle (Phys. Rev. B 90, 075202), on each method's anharmonic curves. All take HSE06's electron–phonon coupling with the bands within 26 meV of the edge, uncorrected for the cell's charge, and a point charge's Sommerfeld factor at HSE06's harmonic mean mass. That analysis is by our own code. There is no spin–orbit coupling, dispersion term, vibrational entropy or narrowing of the gap by vibrations.", "lab_check": {"result": "This kind missed most of the marks that were set before it was compared with measurements. Only its levels passed. The figures are HSE06's, mostly for Si, Ge and GaN, and no gate oxide or silicon nitride was checked.", "levels": "Passed in HSE06 and DD-r²SCAN, and missed in the other two. 55 of 57 were found, and missed by 0.13 eV on average (10% of the gap), and by up to 0.67. DD-r²SCAN's missed by 0.13, HISS's by 0.18 and r²SCAN's by 0.28. Differences within a host missed by 0.14 eV, which is 90% of their mean size, though those over 0.2 eV had the right sign in 93% of pairs. The only three in oxides (Ga₂O₃ and ZnO) were all about 0.4 eV too shallow (34 to 71% of their depth). HSE06's gaps of GaN and AlN are 8% too narrow, and the other hybrids' 5 to 16% too wide. Oxides' gaps may be further off.", "relaxation_energies": "Missed. 20 were too large by 0.17 eV on average (53% of the measured mean), as an offset and not a factor, and the other hybrids' were larger still. In GaN about 0.07 eV of that comes from how the measured ones are defined. Changes within a host were good to 28%, and those over 0.1 eV had the right sign in 96% of pairs. Ten phonon energies were 37% too low, largely as they leave out the ions beyond the cell.", "light": "Missed. All 16 energies were too low, by 0.45 eV on average (17%; DD-r²SCAN's missed by 12% and HISS's by 11%) and by up to 1.3 in ZnO, though changes over 0.2 eV within a host all had the right sign. Ten widths in GaN were within 11% on average, but their order was unreliable.", "cross_sections": "Missed badly. 30 of 44 got a value. The 16 that release under three times their relaxation energy were off by a median factor of 10, and by up to 10⁵. The other 14 were off by a median factor of about 6,000, and by up to 10¹⁰ or more, nearly all too low, as were all 7 at attractive centres.", "barriers": "Missed. The cross-sections' own had a value for only 11, which missed by 0.02 eV on average, or as much as their size. Of the 16 classical barriers on the curves, 8 were under 0.1 eV, and the rest were 0.12 to 2.3 eV. So a high barrier or a small cross-section here doesn't show that the real capture is slow."}, "known_error": "A random sample, of 69 levels of 25 defects, was repeated in HSE06 in a cell about twice as large, at one k-point. In gaps over 2 eV the levels moved by 0.3% of the gap on average, the relaxation energies by 1.5% of their mean and the barriers by 5% of theirs. In narrower gaps those were 1.3%, 7% and 27%, the last mostly in a few cases. Cross-sections typically moved under twofold, but at worst by over 10⁵ (in Ge). By the later, fuller set of those repeats, about one in nine distances between the minima, and one in seven Huang–Rhys factors, moved by 10% or more. Searching 26 crossings in all coordinates changed their barriers by about 20% of their mean, and lowered 5 by over 0.1 eV. In a small cell, VASP's HSE06 repeated 172 sums of the two relaxation energies to 0.3% of their mean in the wider gaps, and to 0.5% in the narrower. In one more it ended in another electronic state, and was 55% higher. A barrier that rests on an extended curve is rough. Searching 47 defects again, with three times the random moves, found a state that was over 0.1 eV lower at 5 of their 154 stable charges (3%), all in oxides.", "definitions": "Q is the mass-weighted distance along the straight line from the higher charge's minimum (x = 0) to the lower's (x = 1). A charge's relaxation energy is its energy at the other's structure above its own minimum. Its phonon energy is from the cell's curvature along Q about that minimum, and its Huang–Rhys factor counts the phonons in its relaxation. A barrier on the curves is the least classical energy at which the two states meet, with the carrier at its band's edge. Tunnelling or a crossing off the line can make a real activation energy far lower, and a repulsive centre's field adds to it. Marcus's is (released − λ)²/4λ, for the mean relaxation energy λ, where the two are within twofold. A capture is inverted if it releases more than the final charge's relaxation energy. Light's energies are vertical ones, between the level and that band's edge. They're given where they lie in the gap and both charges keep the carrier on the defect, and don't show that it glows. A width is at half height, for a Gaussian. It takes one vibration along the line for all those in the cell, and so is narrower than they would give wherever soft and stiff ones both take part. A cross-section is for direct capture by many phonons alone, into one final structure, and is the coefficient over √(3kT/m), with the density-of-states mass. It leaves out capture through excited or hydrogen-like states, other vibrations, Auger capture and light, so a real one can be far larger. The carrier is taken to be in its band, though many oxides trap holes by themselves. A host's atom between the sites, with an empty site beside it, has sometimes just swung aside by about 1 Å, with its bonds whole. A small v is a vacancy.", "band_gap_eV": {"HSE06": 6.6, "DD-r²SCAN": 8.05, "HISS": 7.43, "r²SCAN": 5.63}, "level_above_valence_band_eV": {"HSE06": 2.59, "DD-r²SCAN": 3.26, "HISS": 2.82, "r²SCAN": 2.41}, "distance_between_the_minima_u½Å": {"HSE06": 1.19, "DD-r²SCAN": 1.21, "HISS": 1.17, "r²SCAN": 1.19}, "longest_move_of_an_atom_Å": {"HSE06": 0.1, "DD-r²SCAN": 0.1, "HISS": 0.1, "r²SCAN": 0.1}, "part_of_each_relaxation_energy_from_ions_beyond_the_cell_eV": 0.24, "states": [{"charge": -1, "net_spin_μB": 2, "structure_in_HSE06": "One Cu lies on a 4-fold site of Si, with 1 O at 1.82 Å and 3 N at 1.87 to 1.91 Å.", "relaxation_energy_eV": {"HSE06": 0.69, "DD-r²SCAN": 0.76, "HISS": 0.74, "r²SCAN": 0.63}, "phonon_energy_meV": {"HSE06": 52, "DD-r²SCAN": 55, "HISS": 56, "r²SCAN": 49}, "Huang_Rhys_factor": {"HSE06": 10.0, "DD-r²SCAN": 11.0, "HISS": 11.0, "r²SCAN": 9.8}}, {"charge": -2, "net_spin_μB": 1, "structure_in_HSE06": "One Cu lies on a 4-fold site of Si, with 1 O at 1.85 Å and 3 N at 1.89 to 2.02 Å.", "relaxation_energy_eV": {"HSE06": 0.71, "DD-r²SCAN": 0.78, "HISS": 0.77, "r²SCAN": 0.65}, "phonon_energy_meV": {"HSE06": 52, "DD-r²SCAN": 55, "HISS": 56, "r²SCAN": 49}, "Huang_Rhys_factor": {"HSE06": 11.0, "DD-r²SCAN": 12.0, "HISS": 11.0, "r²SCAN": 10.0}}], "electron_capture": {"reaction": "Cu_Si(-1) + e⁻ → Cu_Si(-2)", "centre": "repulsive", "energy_released_eV": {"HSE06": 4.01, "DD-r²SCAN": 4.79, "HISS": 4.61, "r²SCAN": 3.21}, "barrier_rests_on_an_extended_curve_in": "HSE06, DD-r²SCAN, HISS and r²SCAN", "barrier_on_the_curves_eV": {"HSE06": "over 2.5", "DD-r²SCAN": "over 2.5", "HISS": "over 2.5", "r²SCAN": "over 2.5"}, "Marcus's_barrier_eV": {"HSE06": "over 2.5", "DD-r²SCAN": "over 2.5", "HISS": "over 2.5", "r²SCAN": "over 2.5"}, "emitted_light_eV": {"HSE06": 3.3, "DD-r²SCAN": 4.01, "HISS": 3.84, "r²SCAN": 2.56}, "its_width_at_0_K_eV": {"HSE06": 0.56, "DD-r²SCAN": 0.59, "HISS": 0.59, "r²SCAN": 0.54}, "absorbed_light_that_frees_the_carrier_eV": {"HSE06": 4.7, "DD-r²SCAN": 5.54, "HISS": 5.35, "r²SCAN": 3.85}, "doubts_on_the_cross_section": "In HSE06 the capture releases over three times its relaxation energy, where one vibration gives far too little, and other routes usually take over.", "direct_multiphonon_cross_section_at_300_K_cm²": {"HSE06": "under 1e-24", "DD-r²SCAN": "under 1e-24", "HISS": "under 1e-24", "r²SCAN": "under 1e-24"}, "in_HSE06": {"coupling_eV_per_u½Å": 0.0046, "coupling_taken_at": "Cu_Si(-2)", "Sommerfeld_factor_at_300_K": 0.00042}}, "hole_capture": {"reaction": "Cu_Si(-2) + h⁺ → Cu_Si(-1)", "centre": "attractive", "energy_released_eV": {"HSE06": 2.59, "DD-r²SCAN": 3.26, "HISS": 2.82, "r²SCAN": 2.41}, "barrier_rests_on_an_extended_curve_in": "HSE06 and r²SCAN", "Marcus's_barrier_eV": {"HSE06": 1.28, "DD-r²SCAN": 2.03, "HISS": 1.42, "r²SCAN": 1.22}, "emitted_light_eV": {"HSE06": 1.9, "DD-r²SCAN": 2.51, "HISS": 2.08, "r²SCAN": 1.78}, "its_width_at_0_K_eV": {"HSE06": 0.54, "DD-r²SCAN": 0.57, "HISS": 0.57, "r²SCAN": 0.52}, "absorbed_light_that_frees_the_carrier_eV": {"HSE06": 3.3, "DD-r²SCAN": 4.04, "HISS": 3.59, "r²SCAN": 3.07}, "doubts_on_the_cross_section": "In HSE06 the capture releases over three times its relaxation energy, where one vibration gives far too little, and other routes usually take over. With the coupling at Cu_Si(-2) instead, HSE06 gives 1.3e-21 cm². An attractive centre often captures much faster through its hydrogen-like states.", "direct_multiphonon_cross_section_at_300_K_cm²": {"HSE06": 1.8e-20, "DD-r²SCAN": 4.1e-24, "HISS": 2.6e-21, "r²SCAN": 4.9e-20}, "its_range_among_the_hybrids_in_decades": 3.6, "in_HSE06": {"coupling_eV_per_u½Å": 0.027, "coupling_taken_at": "Cu_Si(-1)", "Sommerfeld_factor_at_300_K": 82.0, "coefficient_at_300_K_cm³_per_s": 1.4e-13, "cross_section_cm²": {"150 K": 1.7e-20, "450 K": 3.9e-20}, "its_activation_energy_near_300_K_eV": 0.03}}, "agreement_between_methods": {"the_level_lies": {"in the gap's lower half": "HSE06, DD-r²SCAN, HISS and r²SCAN"}, "the_lower_barrier_on_the_curves_is": {"the hole's": "HSE06, HISS and r²SCAN", "neither, within 0.05 eV or both too high": "DD-r²SCAN"}, "the_electron's_capture_is": {"inverted": "HSE06, DD-r²SCAN, HISS and r²SCAN"}, "the_hole's_capture_is": {"inverted": "HSE06, DD-r²SCAN, HISS and r²SCAN"}, "range_of_λ_among_the_hybrids_as_percent_of_its_mean": 9}, "atoms_in_HSE06": {"orbital_that_takes_the_carrier": "By Löwdin's projections at x = 0.5 and one k-point, which can make like atoms differ, it has 43% on Cu1 (mostly d), 21% on N3 (mostly p) and 21% on N2 (mostly p), and 1% on the half of the atoms that is furthest from the defect.", "bonds_and_near_distances_that_change_most_Å_from_-1_to_-2": ["N2–N3 2.97 → 3.13", "N3–Cu1 1.909 → 2.018", "N2–Cu1 1.889 → 1.965", "Si3–N3 1.686 → 1.644", "Si1–N2 1.692 → 1.650", "Si4–N2 1.690 → 1.650", "Si2–N3 1.676 → 1.643"], "columns": "atom | place at x = 0, in Å from the defect's middle | move to x = 1, in Å | moments at x = 0 and 1, in μB | Bader charges likewise", "nearest_atoms": ["Cu1 | 0.00 0.00 0.00 | 0.04 0.01 -0.03 | 1.01 0.76 | 1.29 1.15", "O1 | 1.64 0.49 0.62 | 0.03 0.01 0.06 | 0.12 0.05 | -1.49 -1.54", "N1 | -0.56 -0.21 -1.77 | 0.01 0.01 -0.04 | 0.16 0.06 | -2.12 -2.22", "N2 | -0.48 -1.64 0.80 | 0.07 -0.07 0.00 | 0.27 0.05 | -2.02 -2.23", "N3 | -1.20 1.24 0.82 | -0.06 0.05 0.01 | 0.20 0.02 | -2.08 -2.27", "Si1 | -0.13 -1.69 2.46 | 0.01 -0.01 -0.03 | 0.02 0.01 | 3.23 3.23", "Si2 | -1.45 1.06 2.46 | -0.01 0.01 -0.03 | 0.02 0.00 | 3.23 3.23", "Si3 | -1.47 2.71 0.03 | -0.03 0.01 0.01 | 0.02 0.00 | 3.23 3.23", "Si4 | -1.44 -2.79 0.02 | 0.05 -0.01 0.02 | 0.02 0.01 | 3.23 3.23", "O2 | -3.03 3.14 0.22 | -0.03 0.09 -0.05 | 0.01 0.00 | -1.69 -1.70"]}, "curves_in_HSE06": {"columns": "x | Q in u½Å | the cell's energy in eV above its own minimum, of Cu_Si(-1) | of Cu_Si(-2). Brackets mark a point that the curve leaves out, as one charge's electrons are changing their state there or before it, and a dash one that wasn't obtained.", "points": ["-2.27 | -2.72 | 2.613 | –", "-1.69 | -2.02 | 1.410 | (3.386)", "-1.13 | -1.34 | 0.609 | 2.170", "-0.55 | -0.66 | 0.145 | 1.146", "0.00 | 0.00 | 0.000 | 0.468", "0.25 | 0.30 | 0.029 | 0.262", "0.50 | 0.60 | 0.113 | 0.116", "0.75 | 0.90 | 0.253 | 0.029", "1.00 | 1.19 | 0.446 | 0.000", "1.55 | 1.85 | 1.053 | 0.138", "2.15 | 2.57 | 1.982 | 0.596", "2.77 | 3.31 | (3.143) | 1.396", "3.43 | 4.09 | – | 2.595"]}, "host_crystal": {"primitive_cell_Å": ["0.0000 0.0000 4.8559", "4.4423 2.7505 0.0000", "-4.4423 2.7505 0.0000"], "supercell_matrix": [[-2, 2, 1], [-2, -2, -1], [0, -2, 1]], "nearest_image_Å": 13.5, "means_over_directions_in_r²SCAN": {"optical_permittivity": 3.21, "static_permittivity": 5.98, "mean_longitudinal_optical_phonon_meV": 130}, "masses_of_one_band_and_valley_in_HSE06": {"electron": {"density_of_states": 0.46, "harmonic_mean": 0.46}, "hole": {"density_of_states": 2.3, "harmonic_mean": 2.3}}}, "run_times": ["HSE06 relaxation and search for lower electronic states in our DFT code, 3 runs (160 atoms): 29 to 41 s each on one H100.", "HSE06 in our DFT code: both charges' relaxations, the points of both curves, and the searches for lower electronic states (160 atoms): 237 s on one H100.", "HSE06 relaxation of the perfect supercell, and band edges in the primitive cell, in our DFT code (160 atoms): 15 s on one H200.", "HSE06 electron–phonon couplings with the band edges in our DFT code (160 atoms): 170 s on one H100.", "DD-r²SCAN in our DFT code: both charges' relaxations, the points of both curves, and the searches for lower electronic states (160 atoms): 380 s on one H100.", "DD-r²SCAN relaxation of the perfect supercell, and band edges in the primitive cell, in our DFT code (160 atoms): 26 s on one H200.", "HISS in our DFT code: both charges' relaxations, the points of both curves, and the searches for lower electronic states (160 atoms): 329 s on one H100.", "HISS relaxation of the perfect supercell, and band edges in the primitive cell, in our DFT code (160 atoms): 36 s on one H200.", "r²SCAN in our DFT code: both charges' relaxations, the points of both curves, and the searches for lower electronic states (160 atoms): 937 s on 32 vCPUs (AMD EPYC 9755).", "r²SCAN relaxation of the perfect supercell, and band edges in the primitive cell, in our DFT code (160 atoms): 18 s on 32 vCPUs (AMD EPYC)."]}